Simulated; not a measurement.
{"formula": "Ti2MnPdPt2Al2", "space_group": "P-4m2", "property": "altermagnetism and spin splitting", "method": {"name": "r²SCAN", "program": "dft", "known_error": "Its classing of a given order agreed with a second analysis for all 137 antiferromagnets in our tests, so it is as sure as the calculated order and structure."}, "notes": ["In the calculated order, spins are opposed in all of the Mn–Mn pairs at 4.37 Å and in none at 6.18 Å. The real crystal's pattern can be another.", "The values leave out spin–orbit coupling.", "The remaining notes are on the crystal's structure and ground state.", "r²SCAN can give a metal moments that are too large, or that the real one lacks, and can choose the wrong order."], "values": {"is_altermagnet": false, "largest_spin_moment_within_a_sphere_μB": 3.27}, "structure": {"cell": {"a": 4.368, "c": 6.194}, "sites": [["Ti", "2g", 0, 0.5, 0.2455], ["Mn", "1a", 0, 0, 0], ["Pd", "1c", 0.5, 0.5, 0.5], ["Pt", "1b", 0.5, 0.5, 0], ["Pt", "1d", 0, 0, 0.5], ["Al", "2g", 0, 0.5, 0.748]], "relaxed_in": "r²SCAN", "starting_structure": "a calculated one from the Open Quantum Materials Database"}, "ground_state": {"method": "r²SCAN", "program": "dft", "energy_above_hull_meV_per_atom": 47, "magnetic_order": "antiferromagnetic"}, "notes_on_the_results": {"notes": ["It isn't an altermagnet, since a translation takes one spin's atoms to the other's, which makes the two spins' bands the same at every k-point. None of the orders that were searched is one."]}}